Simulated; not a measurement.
{"formula": "La2PdGa3", "space_group": "P6_3/mmc", "property": "optical response and colour of a metal", "method": {"name": "r²SCAN", "program": "dft", "known_error": "In our tests on 21 metals, its reflectance near 633 nm missed the measured one by 4 percentage points in the median, but by 19 to 28 in copper, TiN and AuAl₂, and in an earlier test by 38 in VN."}, "notes": ["The spectrum is that of independent particles, without local fields or spin–orbit coupling. The free electrons' damping isn't calculated, but taken as 0.1 eV. The transitions between bands are smeared by 0.1 eV, and their lifetimes, which would smooth peaks and dips, are left out.", "A reflectance is a flat surface's at normal incidence, and the colour is that of its mirror reflection in daylight. They and ε are means over polarisations. The film is free-standing and has that mean ε, and the sunlight is AM1.5G. The sphere is far smaller than the wavelength, and a value for a range is a mean over photon energy.", "r²SCAN misplaces the f levels of La, so the transitions from or to them are unreliable.", "The lowest plasmon is taken as the first energy at which ε₁ rises through zero with an ε₂ under 2, or under 5 if that zero is sharp. The strongest peak of energy loss can lie far higher. Over 8 eV ε₁ often grazes zero, so the plasmon can be many eV wide, and another zero could have counted. Its energy hasn't been tested against measurement."], "structure": {"cell": {"a": 5.79, "c": 8.678}, "sites": [["La", "4f", "1/3", "2/3", 0.069], ["Pd", "2a", 0, 0, 0], ["Ga", "6h", 0.839, 0.678, 0.25]], "relaxed_in": "r²SCAN", "starting_structure": "a calculated one from the Alexandria database"}, "values": {"unscreened_plasma_energy_of_free_electrons_eV": 3.67, "least_unscreened_plasma_energy_over_polarisations_eV": 3.43, "polarisation_of_plasmon_and_onset": "along c", "lowest_plasmon_eV": 12.64, "interband_onset_eV": null, "reflectance_percent": {"450 nm": 59, "550 nm": 62, "633 nm": 61, "650 nm": 60}, "permittivity_at_633_nm": {"ε1": -0.23, "ε2": 31}, "interband_ε2": {"0.5 eV": 57, "0.75 eV": 46, "1 eV": 40, "1.25 eV": 31, "1.5 eV": 27, "2 eV": 30, "3 eV": 13, "5 eV": 9.1}, "plasmonic_quality_−ε1/ε2_at_633_nm": 0.01, "colour_CIELAB": {"L*": 83, "a*": -2, "b*": 2, "C*": 3}, "sunlight_absorbed_by_an_opaque_piece_percent": 39, "daylight_through_a_10_nm_film_percent": 16, "width_of_hyperbolic_range_eV": 0.0, "absorption_of_a_small_sphere_in_water_um2_per_um3": {"400 to 700 nm": 13, "700 to 1350 nm": 4.5}, "mean_interband_ε2_from_800_to_2500_nm": 39}, "ground_state": {"method": "r²SCAN", "program": "dft", "energy_above_hull_meV_per_atom": 106, "magnetic_order": "none"}, "notes_on_the_results": {"notes": ["The free electrons' plasma energy is 3.67 eV (3.4 across c and 4.1 along c). The plasmon is given for light polarised along c, where the crystal conducts best. That polarisation's ε₁ first rises through zero at 0.73 eV, but with an ε₂ of 42 that is too damped to count as a plasmon. The lowest zero that is sharp, or has little loss, is the plasmon at 12.64 eV.", "For light polarised along c, the ε₂ of the transitions between bands is already over 1 at 0.3 eV, the lowest energy that is looked at, so no onset is given. A clear window, in which it stays under 1 just above the plasmon, is looked for only where the plasmon lies under 5 eV.", "At 633 nm, by axis, ε is −1.0 + 30i across c and 1.3 + 31i along c.", "The absorption of a small sphere of it in water has no strong, clear peak between 0.5 and 5 eV, but rises to 58 μm² per μm³ by 5 eV. The sphere's plasmon needs ε₁ near −3.5 and a small ε₂.", "From 0.73 eV to 0.88 eV, ε₁ is negative for one polarisation and positive for another, and that is the widest of several such stretches. But to count as hyperbolic it has to be larger in size than ε₂ in both, and no such range is 0.05 eV wide. Within that stretch it comes nearest at 0.80 eV, where ε is −6.5 + 48i across c and 2.5 + 45i along c.", "The remaining notes are on the crystal's structure and ground state.", "Another structure of this formula, one from Alexandria in space group Fmmm, lies 68 meV per atom below the crystal."]}, "run_times": {"this_property": ["r²SCAN single point with independent-particle optics (12 atoms, 320 k-points, 210 bands, k·p interpolation between the k-points): 3.6 min on 4 vCPUs (Intel Xeon)."]}}